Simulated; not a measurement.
{"formula": "Cr2AsN", "space_group": "Pmmn", "property": "magnetic moments under pressure", "method": {"name": "r²SCAN, from cells of slightly less and more volume with the shape and atoms relaxed, at 0 K", "program": "dft", "known_error": "In our tests of r²SCAN on three strongly magnetic metals, the net moment's fall with pressure was within 12% of the measured one in two of them, but three times too small in YFe₂, and in 29 crystals whose d ln m/d ln V was 1 or more, another meta-GGA found no magnetic order in half, and typically differed by a factor of two in the rest."}, "notes": ["r²SCAN can give V, Cr or Mn moments that are too large, or that the real metal lacks, and may then make it far too soft. In one test, on ten metals in which a third or more of the atoms were of those elements and had at least 1 μB, three bulk moduli were 24 to 43% below the measured ones, and the rest within 18%.", "The remaining notes are on the crystal's structure and ground state.", "r²SCAN can give a metal moments that are too large, or that the real one lacks, and can choose the wrong order."], "caution": "The crystal's structure or ground state is in some doubt; see the notes after the results.", "values": {"log_moment_slope_with_log_volume": 0.95, "hydrostatic_bulk_modulus_GPa": 150}, "structure": {"origin_choice": 2, "cell": {"a": 3.206, "b": 5.307, "c": 5.798}, "sites": [["Cr", "4e", 0.25, 0.0134, 0.1903], ["As", "2a", 0.25, 0.25, 0.5804], ["N", "2b", 0.25, 0.75, 0.9317]], "relaxed_in": "r²SCAN", "starting_structure": "a calculated one from the Open Quantum Materials Database"}, "ground_state": {"method": "r²SCAN", "program": "dft", "energy_above_hull_meV_per_atom": 188, "magnetic_order": "antiferromagnetic"}, "notes_on_the_results": {"notes": ["With 2% less and more volume (steps of 0.02 in ln V), and the shape and atoms relaxed, in the same magnetic order, the pressure changes by +3.13 and −2.89 GPa, which is a bulk modulus of 150 GPa. Each 1% of volume changes a by 0.41%, b by 0.23% and c by 0.36%.", "The integral of the spin density's size, which is 1.45 μB per atom, changes by −1.95% when squeezed and by +1.84% when stretched, so d ln m/d ln V is 0.95.", "The remaining notes are on the crystal's structure and ground state.", "The ground state's bands, in r²SCAN, touch or overlap only slightly, and that functional can close a real gap."]}, "run_times": {"this_property": ["r²SCAN relaxation in a fixed cell, 6 runs (16 atoms, 462 k-points, spin-polarised): from 18 s (2 steps) to 2.0 min (4 steps) on 16 vCPUs, summing to 6.1 min."]}}